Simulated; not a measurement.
{"film": "amorphous Ga–Zn oxide (Ga:Zn = 1:5)", "defect": "one H in an oxygen vacancy", "method": "Plane-wave PAW DFT in VASP 6.6.1, with the potentials In_d, Ga_d_GW, Zn, O and H, at 450 eV, in a periodic amorphous cell of about 72 metal atoms, made self-consistent at the one k-point (¼, ¼, ¼). Each run begins with a rough one in PBEsol, which in a charged cell gives a BRMIX warning, as it starts from neutral atoms. Every run is a single point at a structure that r²SCAN relaxed in our DFT code, in a cell that a learned potential had quenched. A defect's structure is a minimum from a search about one site. It needn't be the lowest there, nor its charge the stable one. The cell has one defect for about 100 O, and a uniform background cancels any charge. Its O are matched to the perfect film's by the least movement, which also names any vacant site, and a distance from the defect is from the nearest of that site and its H. r²SCAN and LAK are meta-GGAs, and HSE06 is a screened hybrid. A hyperfine coupling, as ESR or ENDOR sees it, is between the cell's one unpaired electron and a nucleus, with the atoms at rest, scalar relativity and no spin–orbit coupling. It has an isotropic (Fermi contact) part and a dipolar one, and its principal values include both. The core's polarisation is included for O, and left out for the metals. The nuclear g-factors are 5.586 for ¹H, −0.758 for ¹⁷O, 1.231 for ¹¹⁵In, 1.344 for ⁶⁹Ga and 0.350 for ⁶⁷Zn, from PySCF's table. An atom's spin is that within its own sphere, so the atoms' spins add up to less than one, and H's small sphere holds only about 37% of a neutral H atom's. The spread is the share of the atoms over which the spin lies, by the participation ratio of their spins' sizes. The pattern's standard deviation is that in field of all the ESR lines together, resolved splittings included, from the couplings of all the cell's In, Ga and H, taken as those isotopes, over all directions, at a g of 2 and in a much greater field. It isn't one line's width, and where one nucleus gives most of it, ESR may see separate lines. In, Ga and Zn count as bonded to O within 2.65, 2.35 and 2.5 Å, and to H within 2.45, 2.2 and 2.25, and H to O within 1.3.", "film's_making": "The film is modelled by 7 cubic, periodic and stoichiometric cells of 150 atoms, with no surface and no hydrogen of their own. A learned potential cooled each from a melt, at 30 K/ps from 1,900 to 700 K, at no pressure. Most compositions were cooled more slowly, but those like this one then tend to crystallise. 1 more of this film's cells was dropped for beginning to crystallise. r²SCAN relaxed the cells to zero pressure, though a cube keeps a shear stress of about 1 GPa, and aged them: it put a vacancy (neutral, and +2) or a proton at each O, or a hydride beside each metal atom, relaxed, undid that and relaxed again, and kept any form that was over 0.04 eV lower with no O–O or metal–metal bond. A wider search can still find lower ones. A sputtered or ALD film isn't made so, and its structure may differ.", "known_errors": "Such a form is almost never the stable one, and many sites have none. Of about 2,100, 99% lay over the mean of the two neighbouring charges in HSE06, and a neutral H atom by 1.7 to 3.2 eV. In eight small radicals in r²SCAN, each element's largest principal values were on average within 3% of those of PySCF with all electrons. In another, whose spin lies in a p orbital of O, r²SCAN's isotropic part there was 50% too large, and HSE06's 4%. At a Zn with spin in its d shell, the core's term that is left out can exceed the isotropic coupling. In six defects' cells in r²SCAN, four k-points moved the largest isotropic coupling by at most 3%, though in three the gap closed, so a larger cell, which wasn't tried, might not hold the electron so. LAK's and HSE06's values are at r²SCAN's structure, and would differ at their own. No second code has repeated a film.", "lab_check": "Against the largest principal values at ten nuclei, of interstitial Zn in ZnSe, H in CaF₂, muonium in MgO and the radicals ZnH, GaO and InO, HSE06's median miss was 5%, with eight within 30%, which passes our bars of 15% and three quarters. r²SCAN's was 5%, and LAK's 6%. But the only Ga and In among them, in GaO and InO, were 46 and 68% too small in HSE06, 30 and 44% in r²SCAN, and 10 and 12% in LAK. We found no measured coupling of a vacancy, or in a film.", "series": "Hyperfine couplings: single H atoms in oxygen vacancies in amorphous Ga–Zn oxide (Ga:Zn = 1:5)", "cell": {"name": "cell 2, site 108", "atoms_with_no_defect": "Ga12 Zn60 O78", "side_Å": 12.43, "film's_density_g/cm³": 5.27}, "charge": "0", "hydrogen_is": "H on metal", "metals_about_the_vacant_site_in_the_perfect_film": "Zn4", "atoms_within_4_Å_of_the_defect_or_described_below,_by_their_numbers_in_this_cell,_xyz_in_Å": "the vacant site: -0.22 -0.02 0.46; H 149: 0.00 0.00 0.00; Zn 43: -1.08 1.46 0.00; Zn 16: -0.95 -1.56 -0.03; Zn 69: 1.76 0.05 -0.58; O 100: -2.09 1.31 1.58; O 108: -1.82 -1.63 1.74; Zn 20: -0.30 -1.06 2.95; O 117: 1.46 -0.32 2.71; O 132: 1.39 0.95 -2.28; O 77: -2.05 -1.36 -1.56; O 90: 2.37 -1.78 -1.07; O 148: -0.76 2.80 -1.26; O 93: 2.83 1.22 0.74; O 81: -0.01 -3.24 -0.05; Zn 63: -3.32 -0.26 1.42; Zn 27: 1.96 1.46 2.77; Zn 17: -1.26 1.33 3.65; O 123: 0.32 2.41 3.34; Zn 13: 0.74 2.83 -2.45; Zn 14: 1.15 -3.51 1.50; Zn 56: 1.25 -3.37 -1.58; O 146: 0.51 -2.80 3.17; Zn 48: -3.75 -0.42 -1.31; Ga 5: -1.44 -2.04 -3.10; Zn 59: -3.23 -1.26 4.16; O 80: -5.28 -1.44 -1.79", "about_this_form": ["A wider search in r²SCAN has since found a lower form at this site and charge.", "In r²SCAN this form's highest filled level lies over the conduction edge or within 0.3 eV of it, so in a larger cell the band may take its electrons.", "The perfect film here is a lower form of the cell, to which the search for this defect led."], "electrons": "one more than O²⁻, OH⁻, H⁻ and H₂ need", "spin's_spread": {"r²SCAN": 0.055, "LAK": 0.053, "HSE06": 0.045}, "atom_with_the_most_spin_in_its_sphere": {"r²SCAN": "Zn 63", "LAK": "Zn 63", "HSE06": "Zn 63"}, "nuclei,_which_are_any_H_and_the_atoms_with_the_most_spin_or_contact_density": [{"nucleus": "¹H of atom 149", "neighbours_(and_how_many_O_each_metal_has)": "Zn at 1.82 Å (2 O), Zn at 1.83 Å (3 O), Zn at 1.86 Å (3 O); nearest O at 2.83 and 2.91 Å", "spin_in_s,_p_and_d": {"r²SCAN": "0.003 0.000 0.000", "LAK": "0.002 0.000 0.000", "HSE06": "0.003 0.000 0.000"}, "isotropic_coupling_MHz": {"r²SCAN": 12.1, "LAK": 9.7, "HSE06": 9.9}, "principal_values_MHz": {"r²SCAN": [10.8, 11.1, 14.5], "LAK": [8.3, 8.7, 12.2], "HSE06": [8.4, 8.7, 12.5]}}, {"nucleus": "⁶⁷Zn of atom 63", "neighbours": "O at 1.96, 2.01 and 2.06 Å; nearest metal Zn at 2.77 Å", "from_the_defect_Å": 3.25, "in_the_perfect_film": "O at 1.94, 1.96, 1.98 and 2.03 Å; nearest metal Zn at 2.85 Å", "moved_from_there_Å": 0.99, "spin_in_s,_p_and_d": {"r²SCAN": "0.084 0.059 0.004", "LAK": "0.088 0.063 0.002", "HSE06": "0.092 0.062 0.004"}, "isotropic_coupling_MHz": {"r²SCAN": 385, "LAK": 388, "HSE06": 409}, "principal_values_MHz": {"r²SCAN": [373, 377, 406], "LAK": [375, 378, 410], "HSE06": [397, 399, 431]}}, {"nucleus": "⁶⁷Zn of atom 48", "neighbours": "O at 1.91, 1.95 and 1.95 Å; nearest metal Zn at 2.77 Å", "from_the_defect_Å": 3.96, "in_the_perfect_film": "O at 1.91, 1.96, 1.96 and 2.05 Å; nearest metal Ga at 2.90 Å", "moved_from_there_Å": 0.32, "spin_in_s,_p_and_d": {"r²SCAN": "0.040 0.048 0.012", "LAK": "0.041 0.050 0.011", "HSE06": "0.045 0.052 0.011"}, "isotropic_coupling_MHz": {"r²SCAN": 177, "LAK": 174, "HSE06": 193}, "principal_values_MHz": {"r²SCAN": [167, 168, 197], "LAK": [163, 164, 196], "HSE06": [182, 183, 214]}}, {"nucleus": "¹⁷O of atom 100", "neighbours_(and_how_many_O_each_metal_has)": "Zn at 1.88 Å (2 O), Zn at 2.01 Å (3 O), Ga at 2.05 Å (5 O), Zn at 2.23 Å (4 O)", "from_the_defect_Å": 2.55, "in_the_perfect_film": "Zn at 1.94 Å (4 O), Zn at 2.00 Å (3 O), Zn at 2.03 Å (4 O), Zn at 2.05 Å (4 O)", "moved_from_there_Å": 2.05, "spin_in_s,_p_and_d": {"r²SCAN": "0.006 0.058 0.000", "LAK": "0.006 0.063 0.000", "HSE06": "0.007 0.056 0.000"}, "isotropic_coupling_MHz": {"r²SCAN": -57.1, "LAK": -59.5, "HSE06": -60.7}, "principal_values_MHz": {"r²SCAN": [-45.6, -45.8, -79.9], "LAK": [-48.1, -48.5, -81.9], "HSE06": [-49.3, -49.6, -83.2]}}, {"nucleus": "¹⁷O of atom 80", "neighbours_(and_how_many_O_each_metal_has)": "Ga at 1.81 Å (4 O), Zn at 1.91 Å (3 O), Zn at 1.95 Å (4 O)", "from_the_defect_Å": 5.72, "in_the_perfect_film": "Ga at 1.81 Å (4 O), Zn at 1.91 Å (4 O), Zn at 1.97 Å (4 O)", "moved_from_there_Å": 0.09, "spin_in_s,_p_and_d": {"r²SCAN": "0.002 0.038 0.000", "LAK": "0.002 0.039 0.000", "HSE06": "0.002 0.035 0.000"}, "isotropic_coupling_MHz": {"r²SCAN": -16.7, "LAK": -18.2, "HSE06": -15.9}, "principal_values_MHz": {"r²SCAN": [-9.0, -9.1, -32.0], "LAK": [-10.8, -10.8, -32.9], "HSE06": [-8.7, -8.9, -30.1]}}, {"nucleus": "⁶⁹Ga of atom 5", "neighbours": "O at 1.80, 1.84, 1.89 and 1.89 Å; nearest metal Zn at 2.65 Å", "from_the_defect_Å": 3.98, "in_the_perfect_film": "O at 1.79, 1.84, 1.89 and 1.89 Å; nearest metal Zn at 2.65 Å", "moved_from_there_Å": 0.07, "spin_in_s,_p_and_d": {"r²SCAN": "0.005 0.004 0.000", "LAK": "0.005 0.004 0.000", "HSE06": "0.005 0.004 0.000"}, "isotropic_coupling_MHz": {"r²SCAN": 104, "LAK": 98, "HSE06": 94}, "principal_values_MHz": {"r²SCAN": [102, 102, 110], "LAK": [95, 95, 104], "HSE06": [91, 91, 101]}}, {"nucleus": "⁶⁷Zn of atom 59", "neighbours": "O at 1.87, 1.91 and 2.00 Å; nearest metal Zn at 2.87 Å", "from_the_defect_Å": 4.93, "in_the_perfect_film": "O at 1.87, 1.96 and 1.96 Å; nearest metal Zn at 2.84 Å", "moved_from_there_Å": 0.18, "spin_in_s,_p_and_d": {"r²SCAN": "0.003 0.001 0.001", "LAK": "0.003 0.001 0.001", "HSE06": "0.003 0.001 0.000"}, "isotropic_coupling_MHz": {"r²SCAN": 14.1, "LAK": 11.5, "HSE06": 11.2}, "principal_values_MHz": {"r²SCAN": [13.8, 14.1, 14.4], "LAK": [11.2, 11.5, 11.9], "HSE06": [10.9, 11.2, 11.5]}}], "ESR_pattern's_standard_deviation_mT": {"whole": {"r²SCAN": 4.3, "LAK": 4.0, "HSE06": 3.8}, "without_the_nucleus_that_adds_most": {"r²SCAN": 1.0, "LAK": 0.7, "HSE06": 0.7}}, "run_times": ["r²SCAN single point with spin, and hyperfine couplings, in VASP (150 atoms): 1,300 s on 16 vCPUs (AMD EPYC).", "LAK single point with spin, and hyperfine couplings, in VASP (150 atoms): 1,366 s on 16 vCPUs (Intel Xeon).", "HSE06 single point with spin, and hyperfine couplings, in VASP (150 atoms): 3,939 s on 32 vCPUs (Intel Xeon)."]}